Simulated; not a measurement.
{"formula": "Fe2Co2Pt3", "space_group": "Cmmm", "property": "plasma frequency and Fermi velocity", "method": {"name": "r²SCAN", "program": "The DFT code and BoltzTraP2 26.3.1", "known_error": "In our tests on 28 metals, its plasma frequencies missed the measured ones by 13% in the median and were mostly too high, most of all in the magnets Fe and FeSn, at 1.7 and 2.6 times the measured."}, "notes": ["BoltzTraP2 interpolated the bands from 398 irreducible k-points. The sums over the Fermi surface are at 300 K, without spin–orbit coupling. The plasma frequency is Drude's, unscreened. All electrons are taken to have one mean free path λ, which isn't calculated. Correlations that make electrons heavier are left out.", "These are the figures of the magnetic order that is given, and can change much with that order.", "The remaining notes are on the crystal's structure and ground state.", "r²SCAN puts the magnetic metals Cr, Fe and Co too low in energy beside many of their compounds, so one that has been made can seem unstable, most of all where that element is among its competing phases.", "r²SCAN can give a metal moments that are too large, or that the real one lacks, and can choose the wrong order."], "values": {"plasma_frequency_eV": 5.33, "rms_fermi_velocity_1e5_m_per_s": 5.54, "resistivity_times_mean_free_path_1e-16_ohm_m2": 11.6, "lowest_plasma_frequency_eV": 4.6, "highest_plasma_frequency_eV": 6.11, "resistivity_times_mean_free_path_along_best_axis_1e-16_ohm_m2": 7.56, "resistivity_times_mean_free_path_along_worst_axis_1e-16_ohm_m2": 19.8, "spin_polarisation_of_current_percent": 54}, "structure": {"cell": {"a": 3.941, "b": 17.749, "c": 2.671}, "sites": [["Fe", "4i", 0, 0.0755, 0], ["Co", "4i", 0, 0.2154, 0], ["Pt", "2c", 0.5, 0, 0.5], ["Pt", "4j", 0, 0.347, 0.5]], "relaxed_in": "r²SCAN", "starting_structure": "a calculated one from the Alexandria database"}, "ground_state": {"method": "r²SCAN", "program": "dft", "energy_above_hull_meV_per_atom": 64, "magnetic_order": "ferromagnetic"}, "notes_on_the_results": {"notes": ["The plasma frequency is 6.11 eV along c, 5.18 along a and 4.60 along b, with a root mean square of 5.33.", "The resistivity times λ is 7.56 × 10⁻¹⁶ Ω m² along c, 13.1 along a and 19.8 along b, with a harmonic mean of 11.6.", "The mean plasma frequency is 4.67 eV for the majority spin and 2.57 eV for the minority spin, which add in squares. In these sums the two spins have 0.15 and 0.33 states per eV and atom, with root-mean-square velocities of 8.71 and 3.22 × 10⁵ m/s. With one relaxation time, the current's spin polarisation is 54%, in favour of the majority spin."]}, "run_times": {"this_property": ["r²SCAN single point with band energies, 3 runs (7 atoms, 1,040 k-points, spin-polarised): from 21 s (bands at 154 k-points) to 26 s (bands at 320 k-points) on 16 vCPUs (AMD EPYC), summing to 69 s.", "BoltzTraP2, band interpolation and Boltzmann transport, 2 runs (7 atoms, 17 bands): 42 s (154 irreducible k-points) and 43 s (398 irreducible k-points) on 4 vCPUs (AMD EPYC).", "Together these used 24 vCPU-minutes."]}}